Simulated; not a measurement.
{"formula": "Ba3Fe2RhO9", "space_group": "P-3m1", "property": "relaxed structure and formation energy", "method": {"name": "r²SCAN+U (U = 2.5 eV on Fe)", "program": "dft", "known_error": "On oxides and halides with a U in our tests, it missed measured formation enthalpies by 0.03 eV per atom and volumes by 1% on average. Its competing phases and elements may have used any of our builds. Put on one zero, their energies agreed within 0.13 meV per atom in nine of ten, but about one magnetic run in fifty ended in another state."}, "notes": ["A learned potential took the relaxation's first steps, and DFT finished it. No distortion of lower symmetry was looked for, except any that an order of spins or orbitals brings, so the crystal may be unstable against one.", "The hull is built from a list of measured and predicted phases of these elements, in the same method. Most of those were relaxed by a learned potential and then loosely by DFT, which in a few left the potential's cell as it was.", "The energies of the metals with a U, and of O₂, F₂ and Cl₂, each have a shift that is fitted to measured formation enthalpies.", "A label such as Ba1 counts that element's sites, in the structure's order.", "The formation energy is relative to bcc Ba, Fe's fitted energy, fcc Rh and O₂'s fitted energy.", "Its gap is called direct or indirect in the zone of the magnetic cell, which is twice as large as the crystal's primitive cell and folds its bands.", "The calculation leaves out spin–orbit coupling, which is strong on Rh, and can change or remove the moments, and with them the order and any gap.", "r²SCAN+U can choose the wrong magnetic order, or give one to a crystal that really has none."], "caution": "Some of these results are doubtful; see the notes after them.", "values": {"formation_energy_eV_per_atom": -2.126, "energy_above_hull_meV_per_atom": 15, "band_gap_eV": 0.45, "gap_is_direct": false, "least_direct_gap_eV": 0.5, "density_g_per_cm3": 6.53, "volume_Å3_per_atom": 13.06, "magnetic_order": "antiferromagnetic", "kind_of_order_is_decided_in_this_method": true, "net_moment_μB_per_formula_unit": 0.0, "dimensions_of_bonding": 3, "is_polar": false, "nearest_neighbours_Å": {"Fe–O": 1.93, "Rh–O": 1.95, "Ba–O": 2.83}, "neighbours": {"Ba1": "12 O (6 at 2.85 and 6 at 2.86 Å) [BaO₁₂ cuboctahedron]", "Ba2": "12 O (3 at 2.83, 6 at 2.85 and 3 at 2.86 Å) [BaO₁₂ cuboctahedron]", "Fe": "6 O (3 at 1.93 and 3 at 2.17 Å) [FeO₆ octahedron, uneven bonds, angles 85 to 95°]", "Rh": "6 O at 1.95 Å [RhO₆ octahedron]", "O1": "2 Fe at 1.93 Å (180° apart) and 4 Ba (2 at 2.85 and 2 at 2.86 Å)", "O2": "1 Rh at 1.95 Å, 1 Fe at 2.17 Å (Rh–O–Fe 176°) and 4 Ba (1 at 2.83, 2 at 2.85 and 1 at 2.86 Å)"}, "shortest_distances_of_other_pairs_Å": {"Ba–Fe": 3.36, "Ba–Rh": 3.48, "Fe–Fe": 3.87}, "lowest_mixture_of_other_formulas": [{"formula": "Ba2FeRhO6", "space_group": "Fm-3m", "share_of_atoms": 0.667, "formation_energy_eV_per_atom": -2.085, "structure_is_from": "Alexandria"}, {"formula": "BaFeO3", "space_group": "R3m", "share_of_atoms": 0.333, "formation_energy_eV_per_atom": -2.208}], "energy_above_that_mixture_meV_per_atom": 0}, "structure": {"cell": {"a": 5.693, "c": 6.982}, "sites": [["Ba", "1a", 0, 0, 0], ["Ba", "2d", "1/3", "2/3", 0.3359], ["Fe", "2d", "1/3", "2/3", 0.8543], ["Rh", "1b", 0, 0, 0.5], ["O", "3e", 0.5, 0, 0], ["O", "6i", 0.1618, 0.8382, 0.6605]], "relaxed_in": "r²SCAN+U (U = 2.5 eV on Fe)", "before_relaxation": {"source": "a calculated one from the Alexandria database", "space_group": "P-3m1", "cell": {"a": 5.75, "c": 7.067}, "sites": [["Ba", "1a", 0, 0, 0], ["Ba", "2d", "1/3", "2/3", 0.3318], ["Fe", "2d", "1/3", "2/3", 0.8453], ["Rh", "1b", 0, 0, 0.5], ["O", "3e", 0.5, 0, 0], ["O", "6i", 0.1641, 0.8359, 0.6627]]}}, "notes_on_the_results": {"notes": ["Through its 12 O, Ba1 shares faces with 6 Ba, 6 Fe and 2 Rh, and corners with 12 Ba. Through its 12 O, Ba2 shares faces with 6 Ba, 5 Fe and 3 Rh, and corners with 12 Ba. Through its 6 O, Fe shares faces with 8 Ba, and corners with 3 Fe (Fe–O–Fe 180°) and 3 Rh. Through its 6 O, Rh shares faces with 8 Ba, and corners with 6 Fe.", "The crystal lies 15 meV per atom above another structure of this formula, one built by analogy with a form of Ba₃Fe₂TiO₉, in space group P6_3mc. That structure has a formation energy of −2.141 eV per atom and 13.4 Å³ per atom, and is listed with 30 atoms in its primitive cell. On its own mesh of k-points, that structure's gap is 0.4 eV in r²SCAN+U (a full calculation may find another magnetic order, and a gap that differs by about 1 eV).", "Occupations of the d shells' natural orbitals, out of 1 for each spin, with U = 2.5 eV on Fe: Fe, majority 1.00 × 3, 0.98 × 2 and minority 0.26 × 2, 0.12 × 3.", "The electrons with a U may settle in several states, and this is the lowest that a search found in this cell.", "The crystal has moments on Rh, which has no U, and in our tests on such compounds the gap in r²SCAN+U was typically a third of HSE06's."]}, "run_times": {"relaxation_and_ground_state": ["The learned potential PET-OMat, first guess at the structure, which DFT may not use (15 atoms): 13 s on 4 vCPUs (AMD EPYC).", "r²SCAN+U single point, 10 runs: from 13 s (15 atoms, 4×4×4 k-mesh, spin-polarised) to 27 s (15 atoms, 144 k-points, spin-polarised, light settings) on 4 vCPUs (AMD EPYC), summing to 2.8 min.", "r²SCAN+U single point, 14 runs (spin-polarised): from 5 s (15 atoms, 5×5×5 k-mesh, light settings) to 25 s (30 atoms, 72 k-points, light settings) on 16 vCPUs (AMD EPYC), summing to 3.9 min.", "r²SCAN+U search for the lowest filling of the orbitals, 2 runs (spin-polarised, light settings): 11 s (30 atoms, 9 k-points) and 20 s (15 atoms, 18 k-points) on 4 vCPUs (AMD EPYC).", "r²SCAN+U relaxation, 4 runs (spin-polarised): from 22 s (15 atoms, 243 k-points, 6 steps) to 42 s (30 atoms, 144 k-points, 7 steps) on 16 vCPUs (AMD EPYC), summing to 2.2 min.", "r²SCAN+U single point with band energies, 2 runs (30 atoms, 144 k-points, spin-polarised): 35 s (bands at 57 k-points) and 36 s (bands at 11 k-points) on 16 vCPUs (AMD EPYC).", "Together these used 2.2 vCPU-hours."]}}